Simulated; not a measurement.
{"formula": "MnAlGe", "space_group": "Pnma", "property": "lattice thermal conductivity", "of": {"temperature_K": 300}, "method": {"name": "the phonons' Boltzmann equation with three-phonon, four-phonon and isotope scattering but none by electrons or spins, and wave-like tunnelling between branches, on forces from r²SCAN", "program": "The DFT code, phono3py 4.13 and FourPhonon 1.3, with our own scripts for the force constants", "known_error": "In our test on six metals, against the lattice's part in published calculations that have the electrons' scattering, three came within 15% and three were about 2 to 4 times too high, and four carbides and nitrides that we checked for their high values were 4 to 9 times too high."}, "notes": ["The crystal is taken as perfectly ordered, and any mixing of its elements on one kind of site, as in a solid solution, would usually lower the conductivity, and greatly if their masses differ widely.", "The conductivity is a mean over directions, for the perfect lattice as it is at 0 K, whether or not that survives to this temperature.", "The force constants were fitted to the forces in 118 randomly displaced supercells, without the long-range forces of Born charges, which need a gap.", "The forces are those of the antiferromagnetic state that was calculated, at 0 K. Heat that the spins carry is left out, and so is their scattering of phonons. That scattering would lower the lattice's part, above all where the spins are disordered.", "In r²SCAN the crystal has no gap, or one of under 0.1 eV. Heat that electrons carry, which is most of a good metal's, is left out, and so is their scattering of phonons. In our test, InAs, InSb and black phosphorus, whose calculated gaps are under 0.1 eV, came within 13% of their measured conductivities. Cu, TiC and θ-TaN came within 15% of the lattice's part in published calculations that have that scattering, but W was 4 times as high. Al was about 2 to 3.5 times as high as published even without it. TiN, HfN, TaC and NbC, which were checked for their high values, were 4 to 9 times as high as published lattice parts.", "The strongest bonds set the cubic forces' share, which says little of a loosely held atom.", "The carriers' medians are weighted by the heat that each mode carries, and that of the free path needn't be the product of the other two. These medians follow whichever modes still carry the heat, so more scattering can raise them.", "Branches are counted from the lowest at each wavevector.", "The phonons' mesh has 819 wavevectors, and a listed mode's share of the heat is that of all its equivalent wavevectors together. The modes nearest Γ also stand for the longer waves that the mesh misses, so their shares, and those of the lowest frequencies, depend on the mesh.", "Tunnelling between branches is in the conductivity, and is left out of the shares of the heat and of the medians.", "The heat capacity and the diffusivity too are the vibrations' alone.", "The supercells' electrons are smeared by 0.2 eV, which weakens any anomaly that comes from the Fermi surface.", "Wavevectors q are in the reciprocal axes of the conventional cell.", "The remaining notes are on the crystal's structure and ground state.", "r²SCAN can give a metal moments that are too large, or that the real one lacks, and can choose the wrong order.", "r²SCAN's large moments on Mn made several metals' volumes over 5% too large in our tests."], "caution": "The crystal's structure or ground state is in some doubt; see the notes after the results.", "structure": {"cell": {"a": 5.808, "b": 3.643, "c": 8.214}, "sites": [["Mn", "4c", 0.1203, 0.25, 0.2448], ["Al", "4c", 0.1298, 0.25, 0.5813], ["Ge", "4c", 0.1421, 0.25, 0.9018]], "relaxed_in": "r²SCAN", "starting_structure": "a calculated one from the Alexandria database"}, "values": {"conductivity_W_per_m_K": 3.7, "conductivity_by_axis_W_per_m_K": {"a": 3.5, "b": 4.0, "c": 3.6}, "isotopically_pure_conductivity_W_per_m_K": 3.8, "conductivity_in_100_nm_grains_W_per_m_K": 3.0, "conductivity_by_axis_within_one_100_nm_grain_W_per_m_K": {"a": 2.7, "b": 3.3, "c": 2.9}, "frequency_below_which_heat_is_carried_in_100_nm_grains_cm-1": {"50%": 84, "90%": 174}, "percent_of_heat_by_the_lowest_three_branches_in_100_nm_grains": 59, "lattice_thermal_diffusivity_mm2_per_s": 1.4, "isochoric_heat_capacity_MJ_per_m3_K": 2.64, "heat_carriers": {"median_free_path_nm": 13, "median_speed_km_per_s": 2.8, "median_lifetime_ps": 4.6, "percent_of_heat_capacity_that_carries_half_the_heat": 1.4}, "frequency_below_which_heat_is_carried_cm-1": {"50%": 74, "90%": 158}, "percent_of_heat_by_frequency_cm-1": {"0 to 40": 22, "40 to 60": 14, "60 to 80": 20, "80 to 100": 14, "100 to 120": 10, "120 to 140": 6, "140 to 160": 4, "160 to 180": 3, "180 to 200": 4, "over 200": 4}, "percent_of_heat_by_branch": {"1": 22, "2": 21, "3": 24, "4": 5, "5": 4, "6": 2, "7 to 36": 22}, "modes_that_carry_the_most_heat": [{"branch": 3, "at": "q = (1/9, 0, 1/7)", "equivalent_wavevectors": 4, "frequency_cm-1": 46, "speed_km_per_s": 5.2, "lifetime_ps": 18, "percent_of_heat": 2.5}, {"branch": 2, "at": "q = (1/9, 0, 0)", "equivalent_wavevectors": 2, "frequency_cm-1": 24, "speed_km_per_s": 3.7, "lifetime_ps": 56, "percent_of_heat": 2.4}, {"branch": 3, "at": "q = (0, 1/13, 0)", "equivalent_wavevectors": 2, "frequency_cm-1": 32, "speed_km_per_s": 4.4, "lifetime_ps": 33, "percent_of_heat": 2.3}, {"branch": 3, "at": "q = (1/9, 0, 0)", "equivalent_wavevectors": 2, "frequency_cm-1": 32, "speed_km_per_s": 4.9, "lifetime_ps": 27, "percent_of_heat": 2.0}, {"branch": 3, "at": "q = (1/9, 1/13, 1/7)", "equivalent_wavevectors": 8, "frequency_cm-1": 61, "speed_km_per_s": 5.2, "lifetime_ps": 7.8, "percent_of_heat": 2.0}, {"branch": 1, "at": "q = (0, 0, 1/7)", "equivalent_wavevectors": 2, "frequency_cm-1": 20, "speed_km_per_s": 3.4, "lifetime_ps": 61, "percent_of_heat": 1.9}, {"branch": 1, "at": "q = (1/9, 1/13, 1/7)", "equivalent_wavevectors": 8, "frequency_cm-1": 32, "speed_km_per_s": 3.0, "lifetime_ps": 19, "percent_of_heat": 1.7}, {"branch": 3, "at": "q = (0, 1/13, 1/7)", "equivalent_wavevectors": 4, "frequency_cm-1": 49, "speed_km_per_s": 5.2, "lifetime_ps": 9.5, "percent_of_heat": 1.4}], "heat_capacity_weighted_anharmonic_linewidth_percent_of_frequency": 2.1, "cubic_forces_at_classical_thermal_displacements_percent_of_harmonic": 19, "four_phonon_percent_of_heat_carrying_phonons_scattering": 6, "tunnelling_percent_of_conductivity": 7}, "ground_state": {"method": "r²SCAN", "program": "dft", "energy_above_hull_meV_per_atom": 136, "magnetic_order": "antiferromagnetic"}, "notes_on_the_results": {"notes": ["The conductivity would be 6% higher without four-phonon scattering, and unchanged in the relaxation-time approximation.", "Our own correction for the longest sound waves, which phono3py's mesh samples poorly, gives 10% of the conductivity.", "The grains' walls are taken to scatter every phonon. The conductivity in grains includes 0.26 W/(m K) of tunnelling, which was calculated again with the walls' scattering added to the modes' widths. The values by axis within one grain include tunnelling.", "Tunnelling isn't calculated again for the mean values without four-phonon scattering and with one isotope of each element, but is held at 0.26 W/(m K).", "By the fitted force constants, the lowest optical mode at Γ is 104 cm⁻¹, moving the atoms mostly along a, with 76% of its kinetic energy on Ge and 24% on Al; and the lowest mode of the waves that double the cell, at q = (0, 0, 1/2), is 65 cm⁻¹, moving the atoms mostly along a, with 59% of its kinetic energy on Ge, 24% on Mn and 17% on Al. A mode can be low because its atoms are heavy, so these shares needn't show which atom is held most loosely.", "A separate calculation of its harmonic spectrum, by frozen waves, found no imaginary mode at its own wavevectors.", "The remaining notes are on the crystal's structure and ground state.", "Another structure of this formula, a measured one (COD 9008318) in space group P4/nmm, lies 117 meV per atom below the crystal."]}, "run_times": {"this_property": ["Drawing of randomly displaced supercells: 2 s on 4 vCPUs (AMD EPYC).", "r²SCAN single point, 122 runs (spin-polarised): from 29 s (36 atoms, 36 k-points) to 2.9 min (60 atoms, 4×4×4 k-mesh) on 16 vCPUs, summing to 1.9 h.", "phono3py and FourPhonon, phonon Boltzmann transport with three-phonon scattering and randomly sampled four-phonon processes, after a fit of force constants to given forces (12 atoms, 819 three-phonon q-points): 3.5 min on 16 vCPUs (Intel Xeon).", "Together these used 31 vCPU-hours."]}}